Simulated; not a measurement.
{"formula": "Y2TiMoO8", "space_group": "I-4", "property": "band gap under pressure", "method": {"name": "r²SCAN, from cells of slightly less and more volume with the shape and atoms relaxed, at 0 K", "program": "dft", "known_error": "In our tests of r²SCAN on nine mostly stiff crystals without moments, the gap's dE/d ln V was on average 1.0 eV from the measured one and its dE/dP 7 meV per GPa, though a soft crystal's error per GPa can be many times that."}, "notes": ["The remaining notes are on the crystal's structure and ground state.", "The gap in r²SCAN is typically 20 to 30% too narrow, by our tests."], "caution": "Some of these results are doubtful; see the notes after them.", "structure": {"cell": {"a": 5.138, "c": 11.02}, "sites": [["Y", "2a", 0, 0, 0], ["Y", "2c", 0, 0.5, 0.25], ["Ti", "2b", 0, 0, 0.5], ["Mo", "2d", 0, 0.5, 0.75], ["O", "8g", 0.1613, 0.2517, 0.834], ["O", "8g", 0.1695, 0.7467, 0.4114]], "relaxed_in": "r²SCAN", "starting_structure": "a guess, made by putting other elements into another crystal's structure, and relaxing or resizing it with learned potentials"}, "values": {"gap_slope_with_pressure_meV_per_GPa": 7.8, "gap_slope_with_log_volume_eV": -1.14, "least_direct_gap_slope_with_log_volume_eV": -1.75, "hydrostatic_bulk_modulus_GPa": 145}, "ground_state": {"method": "r²SCAN", "program": "dft", "energy_above_hull_meV_per_atom": 0, "band_gap_eV": 2.77, "magnetic_order": "none"}, "notes_on_the_results": {"notes": ["With 2% less and more volume (steps of 0.02 in ln V), and the shape and atoms relaxed, the pressure changes by +3.02 and −2.78 GPa, which is a bulk modulus of 145 GPa. Each 1% of volume changes a by 0.28% and c by 0.43%.", "The r²SCAN gap changes by +22 meV when squeezed and by −23 meV when stretched, so dE/d ln V is −1.14 eV and dE/dP is 7.8 meV per GPa.", "The least direct gap changes by +35 meV when squeezed and by −35 meV when stretched, so its dE/d ln V is −1.75 eV and its dE/dP is 12.0 meV per GPa.", "In this method a strain lowers the structure's energy, so it is mechanically unstable, and these results are for it with its symmetry kept."]}, "run_times": {"this_property": ["r²SCAN relaxation in a fixed cell, 5 runs (12 atoms, 256 k-points): from 7 s (1 step) to 10 s (4 steps) on 16 vCPUs (AMD EPYC), summing to 42 s.", "r²SCAN single point with band energies, 3 runs (12 atoms, 75 k-points, bands at 24 k-points): 9 s each on 4 vCPUs (AMD EPYC), summing to 27 s.", "Together these used 13 vCPU-minutes."]}}